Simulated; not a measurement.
{"formula": "Zr11VO24", "space_group": "P1", "property": "piezoelectric response", "method": {"name": "r²SCAN+U (U = 1 eV on V), from the Berry phases and stresses of strained cells, the Born charges and the vibrations at Γ, at 0 K, with those charges from Berry phases, and with the electronic permittivity in HSE06, in its magnetic order", "program": "dft", "known_error": "In our tests of r²SCAN on three crystals like wurtzite, d₃₃ was 2 to 20% from the measured one, and a soft crystal's coefficients, or those whose electrons' and atoms' parts largely cancel, can be much further off; none of those tests was on a magnet."}, "notes": ["Perturbation theory here doesn't take r²SCAN with spin, so the electronic permittivity, on which k² and g rest in part, is HSE06's. In our tests HSE06's electronic permittivity was 5% below the measured one in MnO, and 7 to 25% below PBEsol+U's in four oxides.", "But for a few atoms, the crystal's cell is nearly 3 copies of a smaller one. The smaller cell's bands and phonon branches are folded into this one's zone, so a gap may be direct, or a state or mode lie at Γ, only by that folding.", "The coefficients are the independent ones of one domain, in Voigt's notation, with x along a and y in the plane of a and b. e is for a held strain, and d for a free crystal. Both change sign in the inverted crystal.", "The remaining notes are on the crystal's structure and ground state.", "r²SCAN+U can choose the wrong magnetic order, or give one to a crystal that really has none.", "A U can give moments to a compound with one d electron that really has none, as it does the metal SrVO₃, and VO₂, whose ions really pair."], "caution": "Some of these results are doubtful; see the notes after them.", "structure": {"cell": {"a": 6.835, "b": 7.241, "c": 9.508, "alpha": 93.46, "beta": 91.55, "gamma": 115.98}, "sites": [["Zr", "1a", 0, 0, 0], ["Zr", "1a", 0.018, 0.5414, 0.9569], ["Zr", "1a", 0.1313, 0.7771, 0.6467], ["Zr", "1a", 0.1634, 0.3158, 0.598], ["Zr", "1a", 0.3201, 0.6625, 0.3342], ["Zr", "1a", 0.3582, 0.2035, 0.291], ["Zr", "1a", 0.4669, 0.429, 0.975], ["Zr", "1a", 0.6535, 0.3269, 0.6701], ["Zr", "1a", 0.6869, 0.8703, 0.6254], ["Zr", "1a", 0.7953, 0.1084, 0.3061], ["Zr", "1a", 0.8327, 0.6515, 0.2664], ["V", "1a", 0.5311, 0.975, 0.9338], ["O", "1a", 0.0234, 0.4744, 0.7224], ["O", "1a", 0.0295, 0.9896, 0.2237], ["O", "1a", 0.0412, 0.0131, 0.6278], ["O", "1a", 0.065, 0.7137, 0.429], ["O", "1a", 0.0928, 0.6071, 0.1691], ["O", "1a", 0.1229, 0.3113, 0.9755], ["O", "1a", 0.1239, 0.3274, 0.3747], ["O", "1a", 0.0898, 0.8176, 0.8684], ["O", "1a", 0.3631, 0.1315, 0.0457], ["O", "1a", 0.3614, 0.6555, 0.5593], ["O", "1a", 0.3997, 0.3849, 0.7626], ["O", "1a", 0.3912, 0.7131, 0.9545], ["O", "1a", 0.4203, 0.2634, 0.5043], ["O", "1a", 0.445, 0.9673, 0.3042], ["O", "1a", 0.4578, 0.9927, 0.7202], ["O", "1a", 0.4576, 0.4971, 0.2078], ["O", "1a", 0.6901, 0.8108, 0.3881], ["O", "1a", 0.6991, 0.3216, 0.8944], ["O", "1a", 0.7341, 0.0522, 0.09], ["O", "1a", 0.7111, 0.3469, 0.2924], ["O", "1a", 0.7621, 0.9533, 0.84], ["O", "1a", 0.7719, 0.632, 0.6382], ["O", "1a", 0.7868, 0.6613, 0.0436], ["O", "1a", 0.7894, 0.1651, 0.5418]], "relaxed_in": "r²SCAN+U (U = 1 eV on V)", "starting_structure": "a calculated one from the Materials Project"}, "values": {"largest_longitudinal_e_C_per_m2": 0.47, "largest_longitudinal_d_pC_per_N": 2.2, "largest_shear_d_pC_per_N": 3.6, "size_of_hydrostatic_d_pC_per_N": 1.2, "largest_longitudinal_g_mV_m_per_N": 12.8, "largest_thickness_coupling_k2_percent": 0.3, "largest_shear_thickness_coupling_k2_percent": 0.6, "largest_clamped_film_e31f_C_per_m2": 0.37, "largest_harvesting_figure_GPa": 0.74, "e_C_per_m2": {"e11": 0.28, "e12": -0.17, "e13": 0.08, "e14": 0.02, "e15": -0.07, "e16": -0.15, "e21": -0.29, "e22": -0.36, "e23": 0.09, "e24": -0.03, "e25": 0.04, "e26": 0.09, "e31": 0.1, "e32": -0.13, "e33": 0.41, "e34": -0.03, "e35": 0.01, "e36": 0.05}, "d_pC_per_N": {"d11": 1.6, "d12": -1.5, "d13": 0.2, "d14": 0.4, "d15": -1.3, "d16": -1.6, "d21": -1.0, "d22": -1.0, "d23": 1.1, "d24": -0.5, "d25": 0.5, "d26": 0.5, "d31": 0.2, "d32": -1.1, "d33": 1.6, "d34": -0.8, "d35": 0.0, "d36": 0.2}}, "ground_state": {"method": "r²SCAN+U", "program": "dft", "energy_above_hull_meV_per_atom": 21, "magnetic_order": "ferromagnetic", "kind_of_order_is_decided_in_this_method": false}, "notes_on_the_results": {"notes": ["Those differ slightly, which adds to the error of any difference between the runs, and can by itself fail a check.", "Elastic constants, with the atoms free and no field: C₁₁ = 289, C₁₂ = 160, C₁₃ = 144, C₂₂ = 337, C₂₃ = 139, C₃₃ = 351, C₄₄ = 75.2, C₅₅ = 103 and C₆₆ = 96.4 GPa, among others.", "The longitudinal e is largest in size along (x, y, z) = (−0.80, 0.58, 0.14), at −0.47 C/m². Of that, +0.02 comes from the electrons with the atoms held, and −0.49 from the atoms' shifts.", "A plate's most nearly longitudinal thickness vibration has a coupling k² of up to 0.3%, with the plate's normal along (x, y, z) = (−0.84, 0.50, 0.20). Along it, the static permittivity with the cell held is 19.7, and the stiffness against stretching is 337 GPa. A shear thickness vibration's k² is up to 0.6%, with the normal along (x, y, z) = (−0.22, 0.61, 0.76). Its motion is along (x, y, z) = (−0.54, 0.61, −0.59), with an e of 0.36 C/m² in size and a stiffness at zero field of 112 GPa. The static permittivity along that normal is 20.2.", "In a film that its substrate holds in the plane, the transverse coefficient e₃₁,f, which is the charge on its faces for a stretch in the plane, is up to 0.37 C/m² in size, with the film's normal along (x, y, z) = (0.99, −0.11, 0.13). With that normal, e₃₁,f is −0.37 C/m² for a stretch along (x, y, z) = (0.12, 0.99, −0.05), against +0.02 for one across that. Of the −0.37, +0.02 comes from the electrons with the atoms held, and −0.39 from the atoms' shifts. The harvesting figure e₃₁,f²/ε is up to 0.74 GPa, with the normal along (x, y, z) = (0.99, −0.12, 0.09), where e₃₁,f is 0.36 C/m² in size and the film's relative permittivity is 20.4.", "In size, the largest longitudinal d is 2.2 pC/N, along (x, y, z) = (−0.91, 0.35, 0.20). The largest voltage coefficient g of a plate with electrodes on its faces, which is d over the free crystal's permittivity, both along its normal, is 12.8 mV m/N, along (x, y, z) = (−0.91, 0.33, 0.23). The largest shear coefficient of any cut is 3.6 pC/N in size, with the field along (x, y, z) = (0.76, 0.00, 0.65), and the shear in the plane normal to the field. The hydrostatic coefficient, which is the polarisation that an equal pressure on all sides gives, is 1.2 pC/N in size.", "For comparison, the crystal was relaxed again and calculated wholly in PBEsol, with a U of 2.4 eV on V. Its volume there is 1.6% smaller. Its gap on the k-mesh is then 1.67 eV. That gives a largest longitudinal e of 1.29 C/m² and d of 10.0 pC/N. That relaxation, and any run in PBEsol with phonons or Berry phases, count in this record's times, but not in its values.", "The remaining notes are on the crystal's structure and ground state.", "The magnetic order is undecided, since the lowest states are too close to rank with confidence."]}, "run_times": {"this_property": ["r²SCAN+U finite-difference Γ-point phonons with their ground state (36 atoms, 48 k-points, spin-polarised): 17 min on one H100 GPU.", "r²SCAN+U single point with Berry-phase polarisation, 145 runs (36 atoms, 60 k-points, spin-polarised): 2.2 to 9.9 min each on 16 vCPUs, summing to 11 h.", "r²SCAN+U single point with Berry-phase polarisation, 72 runs (36 atoms, 60 k-points, spin-polarised): 29 to 34 s each on one H100 GPU, summing to 37 min.", "HSE06 single point (36 atoms, 12 k-points, spin-polarised): 11 min on 16 vCPUs (AMD EPYC).", "HSE06 DFPT permittivity and Born charges with their ground state (36 atoms, 12 k-points, spin-polarised): 19 min on 32 vCPUs (AMD EPYC).", "r²SCAN+U single point with Berry-phase polarisation, 13 runs (36 atoms, 100 k-points, spin-polarised): 1.8 to 2.4 min each on 16 vCPUs (AMD EPYC), summing to 26 min.", "PBEsol+U single point, 3 runs (36 atoms, spin-polarised): from 43 s (24 k-points) to 5.5 min (100 k-points) on 4 vCPUs, summing to 7.5 min.", "PBEsol+U search for the lowest filling of the orbitals (36 atoms, 8 k-points, spin-polarised, light settings): 37 s on 4 vCPUs (AMD EPYC 9R45).", "PBEsol+U relaxation (36 atoms, 24 k-points, spin-polarised, 7 steps): 2.1 min on 4 vCPUs (AMD EPYC 9R45).", "PBEsol+U single point with band energies (36 atoms, 100 k-points, bands at 106 k-points, spin-polarised): 7 s on one H100 GPU.", "PBEsol+U single point with band energies (36 atoms, 100 k-points, bands at 37 k-points, spin-polarised): 8.3 min on 4 vCPUs (Intel Xeon Platinum 8488C).", "PBEsol+U DFPT Γ-point phonons, permittivity and Born charges with their ground state (36 atoms, 48 k-points, spin-polarised): 4.8 h on 16 vCPUs (AMD EPYC).", "PBEsol+U single point with Berry-phase polarisation, 13 runs (36 atoms, 100 k-points, spin-polarised): 69 to 91 s each on 16 vCPUs (AMD EPYC), summing to 17 min.", "Together these used 274 vCPU-hours and 53 min of an H100."]}}